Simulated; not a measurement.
{"material": "amorphous SiO₂/largely crystalline HfO₂ with an oxide layer of 50% Pr and 50% Ti, at 3.6×10¹⁴ cations/cm²", "family": "thinner and thicker dipole layers between amorphous silica and largely crystalline hafnia", "design": {"dopant": "Pr", "codopant": "Ti", "share": 50, "cations": 4}, "added_cations_1e14_per_cm2": {"Pr": 1.81, "Ti": 1.81}, "method": "Learned potentials made this structure. NEP89 quenched the two films, and PET-MAD relaxed them, and then, with every mass set to 25 u, melted the middle of the stack at 5000 K, held it at 3200 K for 4.5 ps, cooled it to 1400 K in 9 ps and then to 100 K, and relaxed it. r²SCAN in our DFT code at 500 eV (PAW, Γ point, dipole correction) then relaxed it for up to 12 steps, towards 0.12 eV/Å. Atoms tagged 0 stayed where the potentials put them, and those tagged 2 moved as one body. The undoped stacks' and crystalline oxides' values were calculated beforehand in our DFT code, with the same PAW files. A threshold shift is the vacuum step of a blank, which is the same stack with a layer of HfO₂, less this stack's. The learned potential is poor for open 4f shells, so it melted La in place of Pr, and only the DFT relaxation tells the two apart. There Pr is trivalent, with its 4f electrons held in the core, so their levels are left out of the gap. The blank's layer has as many cations as this one. What HSE06 adds to the blank is taken from a blank with eight. No cell was tested for whether bonds still join the silica to the hafnia.", "check_against_measurements": "At this dose the method failed its check. With La, Al and Y, mean shifts from the blank were 0.165 V off, where predicting no shift gives 0.166, though the three came out in the measured order. From the stack with no layer, which wasn't the check's zero, they were 0.05 V off. The measured values were interpolated or scaled from other doses, and the other elements and quantities are unchecked at this one. No measured shift was compared for Pr. Measured with Ti alone, in other stacks: about +0.25 V for 1 nm of its oxide (Maeng et al., Applied Physics Letters 96, 082905, 2010).", "limits": "There is no silicon channel, gate metal or fixed charge, and the layer was put at the interface by hand. The potentials have no explicit long-range electrostatics. PET-MAD's energies favour large dipoles more than r²SCAN's do, so it probably exaggerates differences between layers. The slab's free faces can set its gap. The melt's height is fixed by an assumed volume for each oxide, which the added thickness mostly repeats.", "note": "This is one small glass. Its step scatters from glass to glass by 0.6 to 1.2 V, depending on the layer, so only the mean of many is a prediction. A state's shares are as our DFT code divides it among the atoms, and another division would give other shares.", "caution": "Some of these results are doubtful; see the notes after them.", "zero_of_the_shifts": "The blank only adds HfO₂ to HfO₂, which should shift nothing, yet its vacuum step lies 0.21 ± 0.05 V from that of the stack with no layer, for an unknown cause. So the zero of these shifts is unsure by about that much, and those from the blank were mostly more negative than the measured ones.", "threshold_shift_of_all_cells_V": {"mean": -0.266, "standard_error": 0.067, "cells": 128, "mean_from_the_stack_with_no_layer": -0.053}, "r2SCAN": {"vacuum_step_hafnia_less_silica_eV": -1.448, "slab_gap_eV": 3.791, "highest_filled_state_shares": {"Si": 0.0, "O": 0.94, "Hf": 0.04, "Pr": 0.01, "Ti": 0.0}, "lowest_empty_state_shares": {"Si": 0.0, "O": 0.21, "Hf": 0.05, "Pr": 0.0, "Ti": 0.74}, "threshold_shift_V": 0.268, "largest_force_left_eV_per_angstrom": 0.047, "dopants": {"Pr": {"effective_coordination_number": 5.45, "oxygen_bond_angstrom": 2.415, "share_of_its_oxygens_on_Si": 0.64, "share_of_its_oxygens_on_Hf": 0.43}, "Ti": {"effective_coordination_number": 4.83, "oxygen_bond_angstrom": 1.905, "share_of_its_oxygens_on_Si": 0.18, "share_of_its_oxygens_on_Hf": 0.73}}, "Si_O_Si_bridges": 44, "oxygens_on_one_Si": 8, "O_O_bonds": 0}, "structure_from_the_learned_potentials": {"cell_angstrom": [10.5, 10.5, 28.0], "elements": "Si O O O O O O O O O Si Si O Si O O O O O Si O O Si Si Si O O Si O O O O O Si Si Si Si O O O Si O Si O O Si O Si O O O O O O O Si Si O O Si O Si Si O O Si O O O O O Si Hf Hf O Hf Hf O O O Hf O Hf O O O O O O O O O O O Hf Hf O O O O O O O O O O O Hf O O O Hf O Hf Hf O Hf O O Hf O Hf Hf O O Hf O O Hf O O Hf Hf O Hf O O O Hf O Hf O O Hf Pr O Pr O O Ti Ti O O O O", "tags": "01001000000011111010000110011010001111010101011010101011001001100001111011121212221222222221112211222112122112121211121212221112211121211112122111111111111", "positions_angstrom": [[1.001, 0.464, 6.299], [0.745, 9.216, 10.284], [0.733, 9.462, 5.672], [10.414, 1.648, 5.958], [3.048, 8.34, 11.51], [9.079, 9.995, 8.636], [3.467, 5.588, 7.511], [7.79, 6.24, 5.311], [2.524, 7.428, 5.686], [0.857, 7.606, 7.624], [3.625, 1.691, 6.763], [9.263, 5.832, 5.894], [9.523, 0.333, 12.973], [4.434, 9.167, 11.714], [6.014, 2.006, 12.614], [7.519, 4.194, 12.393], [8.034, 6.755, 11.36], [1.061, 4.887, 7.86], [1.149, 1.787, 13.368], [0.24, 6.236, 8.254], [2.949, 3.075, 7.249], [9.174, 3.035, 7.99], [0.988, 7.881, 6.021], [9.108, 5.77, 10.637], [2.331, 2.948, 13.233], [4.939, 6.402, 5.363], [7.831, 2.153, 5.933], [0.45, 0.277, 13.648], [10.324, 6.462, 9.794], [4.55, 7.909, 7.443], [4.695, 2.016, 9.947], [6.599, 3.22, 7.99], [0.977, 0.293, 7.905], [2.572, 4.368, 8.124], [6.452, 3.228, 11.68], [0.07, 10.446, 9.274], [0.538, 5.647, 12.903], [7.478, 9.078, 10.49], [10.41, 6.859, 5.301], [5.658, 8.119, 12.066], [3.802, 6.824, 6.478], [7.424, 2.606, 10.372], [9.294, 2.764, 6.367], [8.3, 4.802, 9.645], [5.089, 1.95, 6.095], [6.764, 7.705, 10.963], [2.978, 4.146, 9.649], [7.906, 3.385, 8.968], [2.883, 2.704, 11.722], [3.947, 0.714, 7.996], [4.306, 10.102, 13.014], [9.305, 6.053, 7.518], [10.41, 1.238, 10.184], [6.349, 5.993, 7.473], [1.649, 4.473, 13.197], [3.907, 3.247, 10.623], [7.565, 9.588, 8.967], [6.233, 4.165, 5.536], [7.235, 5.294, 15.148], [6.339, 5.727, 5.866], [6.504, 0.295, 8.741], [4.97, 0.6, 9.237], [1.438, 8.568, 11.621], [2.498, 0.951, 5.851], [7.126, 8.416, 7.948], [6.422, 2.822, 6.404], [9.533, 4.225, 5.641], [9.986, 4.959, 11.779], [5.852, 7.081, 9.764], [5.169, 4.112, 11.178], [4.642, 9.929, 10.299], [5.906, 7.376, 8.178], [1.844, 2.886, 18.524], [6.828, 0.22, 16.991], [8.92, 6.78, 17.031], [8.804, 7.098, 22.27], [5.269, 8.252, 18.638], [1.8, 8.352, 20.686], [3.536, 9.547, 19.047], [1.803, 0.377, 20.88], [3.552, 9.764, 21.17], [5.302, 8.352, 20.688], [7.225, 5.404, 17.097], [0.056, 5.948, 22.694], [3.552, 3.141, 22.641], [8.803, 5.625, 20.884], [0.053, 8.388, 22.642], [5.301, 3.101, 20.684], [7.049, 3.14, 22.64], [7.052, 8.39, 22.645], [3.554, 0.701, 22.694], [1.768, 4.265, 17.018], [3.516, 4.238, 18.987], [5.245, 9.448, 17.078], [3.553, 4.513, 21.169], [0.053, 9.762, 21.172], [8.77, 9.813, 17.092], [5.081, 1.547, 17.071], [0.053, 3.139, 22.639], [7.052, 0.7, 22.699], [1.803, 3.102, 20.684], [7.045, 9.468, 19.046], [0.104, 4.25, 19.061], [3.553, 5.95, 22.697], [3.653, 6.968, 18.494], [8.802, 8.352, 20.688], [5.305, 0.376, 20.88], [0.295, 0.115, 17.174], [8.92, 4.216, 17.081], [5.302, 5.627, 20.881], [0.048, 6.971, 18.922], [7.052, 9.763, 21.174], [3.644, 0.126, 15.479], [1.804, 7.097, 22.268], [8.798, 2.966, 18.627], [9.189, 3.228, 14.22], [4.929, 1.143, 14.181], [8.802, 0.376, 20.885], [5.275, 4.52, 17.105], [5.303, 1.848, 22.268], [6.8, 7.032, 18.252], [8.802, 1.848, 22.269], [5.302, 7.098, 22.27], [7.051, 5.951, 22.694], [1.96, 1.386, 17.117], [5.234, 3.002, 18.515], [1.604, 6.801, 16.905], [0.053, 0.7, 22.695], [1.804, 1.849, 22.268], [0.098, 9.469, 18.935], [6.606, 0.657, 15.116], [1.818, 8.05, 18.592], [7.051, 4.514, 21.169], [10.357, 1.755, 18.316], [0.054, 4.513, 21.169], [3.558, 1.747, 18.9], [7.061, 4.25, 19.011], [10.07, 5.89, 14.163], [8.764, 8.244, 18.476], [1.805, 5.627, 20.878], [0.052, 5.587, 17.446], [3.549, 8.391, 22.64], [8.802, 3.102, 20.686], [3.425, 5.55, 17.03], [9.426, 2.267, 11.981], [7.254, 1.784, 18.225], [2.836, 8.569, 14.973], [1.006, 7.079, 12.243], [3.555, 2.702, 14.23], [8.483, 4.746, 13.966], [3.567, 0.411, 17.425], [1.974, 9.378, 17.096], [1.338, 9.571, 12.928], [0.463, 10.393, 15.195], [3.934, 6.722, 15.572]]}, "structure_after_r2SCAN": {"cell_angstrom": [10.5, 10.5, 28.0], "elements": "Si O O O O O O O O O Si Si O Si O O O O O Si O O Si Si Si O O Si O O O O O Si Si Si Si O O O Si O Si O O Si O Si O O O O O O O Si Si O O Si O Si Si O O Si O O O O O Si Hf Hf O Hf Hf O O O Hf O Hf O O O O O O O O O O O Hf Hf O O O O O O O O O O O Hf O O O Hf O Hf Hf O Hf O O Hf O Hf Hf O O Hf O O Hf O O Hf Hf O Hf O O O Hf O Hf O O Hf Pr O Pr O O Ti Ti O O O O", "tags": "01001000000011111010000110011010001111010101011010101011001001100001111011121212221222222221112211222112122112121211121212221112211121211112122111111111111", "positions_angstrom": [[1.001, 0.464, 6.299], [0.738, 9.241, 10.268], [0.733, 9.462, 5.672], [10.414, 1.648, 5.958], [3.05, 8.383, 11.476], [9.079, 9.995, 8.636], [3.467, 5.588, 7.511], [7.79, 6.24, 5.311], [2.524, 7.428, 5.686], [0.857, 7.606, 7.624], [3.625, 1.691, 6.763], [9.263, 5.832, 5.894], [9.502, 0.335, 13.023], [4.431, 9.201, 11.734], [6.013, 2.005, 12.516], [7.534, 4.179, 12.388], [8.013, 6.755, 11.361], [1.061, 4.887, 7.86], [1.127, 1.832, 13.262], [0.24, 6.236, 8.254], [2.949, 3.075, 7.249], [9.174, 3.035, 7.99], [0.988, 7.881, 6.021], [9.079, 5.772, 10.626], [2.34, 2.969, 13.139], [4.939, 6.402, 5.363], [7.831, 2.153, 5.933], [0.462, 0.32, 13.607], [10.304, 6.458, 9.792], [4.55, 7.909, 7.443], [4.748, 2.079, 9.872], [6.599, 3.22, 7.99], [0.977, 0.293, 7.905], [2.572, 4.368, 8.124], [6.458, 3.258, 11.638], [0.059, 10.472, 9.272], [0.562, 5.667, 12.841], [7.477, 9.083, 10.492], [10.41, 6.859, 5.301], [5.65, 8.148, 12.068], [3.802, 6.824, 6.478], [7.455, 2.608, 10.368], [9.294, 2.764, 6.367], [8.265, 4.815, 9.636], [5.089, 1.95, 6.095], [6.75, 7.719, 10.968], [2.973, 4.17, 9.651], [7.906, 3.385, 8.968], [2.925, 2.651, 11.657], [3.947, 0.714, 7.996], [4.285, 10.116, 13.057], [9.305, 6.053, 7.518], [10.372, 1.255, 10.189], [6.349, 5.993, 7.473], [1.677, 4.492, 13.07], [3.936, 3.267, 10.582], [7.565, 9.588, 8.967], [6.233, 4.165, 5.536], [7.32, 5.478, 15.096], [6.339, 5.727, 5.866], [6.504, 0.295, 8.741], [4.979, 0.623, 9.232], [1.442, 8.59, 11.588], [2.498, 0.951, 5.851], [7.126, 8.416, 7.948], [6.422, 2.822, 6.404], [9.533, 4.225, 5.641], [9.951, 4.962, 11.779], [5.843, 7.095, 9.766], [5.182, 4.15, 11.15], [4.656, 10.007, 10.349], [5.906, 7.376, 8.178], [1.932, 3.236, 18.46], [6.915, 0.556, 16.95], [9.009, 7.128, 16.952], [8.905, 7.453, 22.213], [5.374, 8.588, 18.593], [1.902, 8.707, 20.629], [3.653, 9.902, 19.01], [1.905, 0.732, 20.824], [3.654, 10.119, 21.112], [5.404, 8.707, 20.631], [7.332, 5.738, 17.039], [0.157, 6.303, 22.637], [3.654, 3.496, 22.584], [8.904, 5.98, 20.827], [0.154, 8.743, 22.586], [5.403, 3.456, 20.627], [7.15, 3.495, 22.583], [7.154, 8.745, 22.588], [3.656, 1.056, 22.637], [1.857, 4.607, 16.952], [3.603, 4.589, 18.93], [5.354, 9.781, 17.053], [3.654, 4.868, 21.112], [0.154, 10.118, 21.115], [8.874, 10.155, 17.044], [5.184, 1.868, 17.033], [0.155, 3.495, 22.582], [7.153, 1.056, 22.642], [1.905, 3.458, 20.628], [7.147, 9.822, 18.989], [0.203, 4.602, 19.001], [3.655, 6.305, 22.64], [3.752, 7.327, 18.418], [8.903, 8.707, 20.631], [5.406, 0.732, 20.823], [0.388, 0.439, 17.133], [9.026, 4.562, 17.028], [5.403, 5.982, 20.824], [0.133, 7.316, 18.854], [7.154, 10.118, 21.117], [3.716, 0.369, 15.492], [1.906, 7.452, 22.211], [8.9, 3.314, 18.578], [9.187, 3.28, 14.24], [4.955, 1.24, 14.124], [8.903, 0.731, 20.828], [5.37, 4.868, 17.065], [5.405, 2.203, 22.211], [6.911, 7.384, 18.191], [8.904, 2.203, 22.212], [5.404, 7.453, 22.213], [7.153, 6.306, 22.637], [2.045, 1.712, 17.073], [5.335, 3.345, 18.453], [1.691, 7.161, 16.831], [0.155, 1.056, 22.638], [1.905, 2.205, 22.211], [0.198, 9.822, 18.884], [6.652, 0.88, 15.06], [1.912, 8.375, 18.559], [7.153, 4.869, 21.112], [10.439, 2.098, 18.242], [0.155, 4.868, 21.112], [3.651, 2.106, 18.843], [7.169, 4.617, 18.945], [10.148, 5.914, 14.136], [8.848, 8.586, 18.407], [1.907, 5.983, 20.821], [0.141, 5.933, 17.372], [3.65, 8.746, 22.583], [8.903, 3.457, 20.629], [3.522, 5.888, 16.969], [9.353, 2.268, 12.0], [7.349, 2.151, 18.163], [2.789, 8.852, 14.985], [1.002, 7.094, 12.166], [3.562, 2.78, 14.145], [8.523, 4.815, 13.935], [3.658, 0.732, 17.41], [2.079, 9.719, 17.106], [1.339, 9.584, 12.911], [0.621, 10.496, 15.161], [4.01, 7.007, 15.494]]}, "notes_on_the_results": {"known_limit": "Where our DFT code holds a lanthanide's 4f shell in the core, it uses pslibrary's PAW files with an added f projector. That projector was set by agreement with VASP, so a repeat in VASP isn't wholly independent. "}, "run_times": ["melt and quench of 2 cells with the learned potential PET-MAD, 64 runs (155 atoms): 2,982 to 7,378 s each on 4 vCPUs (AMD EPYC, Intel Xeon).", "r²SCAN relaxation in our DFT code, 128 runs (155 atoms): 131 to 1,157 s each on 16 vCPUs (AMD EPYC, Intel Xeon).", "HSE06 single point in our DFT code, 4 runs (155 atoms): 582 to 663 s each on 16 vCPUs (AMD EPYC)."]}